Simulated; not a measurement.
{"formula": "Cs3Rb3Te2Se4", "space_group": "P-62m", "property": "relaxed structure and formation energy", "method": {"name": "r²SCAN+rVV10", "program": "dft"}, "notes": ["A learned potential took the relaxation's first steps, and DFT finished it. No distortion of lower symmetry was looked for, except any that an order of spins or orbitals brings, so the crystal may be unstable against one.", "The values with spin–orbit coupling rest on a further run, with no atom moved. All the others leave it out.", "The hull is built from a list of measured and predicted phases of these elements, in the same method. Most of those were relaxed by a learned potential and then loosely by DFT, which in a few left the potential's cell as it was.", "The formation energy is relative to bcc Cs, bcc Rb, trigonal Te and trigonal Se.", "Our list of phases has no other structure of this formula, so none was compared.", "Without spin–orbit coupling, a narrow gap in r²SCAN+rVV10 of a compound of Sb, Te, Hg or Tl can be too wide as well as too narrow.", "With spin–orbit coupling a gap in r²SCAN+rVV10 is usually too narrow, so it needn't be nearer the real one than the gap without."], "values": {"formation_energy_eV_per_atom": -1.092, "energy_above_hull_meV_per_atom": 32, "cohesive_energy_eV_per_atom": 2.81, "band_gap_eV": 0.93, "gap_is_direct": false, "least_direct_gap_eV": 1.1, "density_g_per_cm3": 3.87, "volume_Å3_per_atom": 43.85, "magnetic_order": "none", "formation_energy_with_spin_orbit_eV_per_atom": -1.091, "band_gap_with_spin_orbit_eV": 0.73, "least_direct_gap_with_spin_orbit_eV": 1.05, "dimensions_of_bonding": 3, "is_polar": false, "nearest_neighbours_Å": {"Se–Se": 2.41, "Te–Te": 2.79, "Rb–Se": 3.45, "Cs–Se": 3.69}, "neighbours": {"Cs": "4 Se at 3.69 Å and 2 Te at 3.83 Å", "Rb": "4 Se at 3.45 Å and 2 Te at 3.70 Å", "Te": "1 Te at 2.79 Å, 3 Rb at 3.70 Å and 3 Cs at 3.83 Å", "Se": "1 Se at 2.41 Å, 3 Rb at 3.45 Å and 3 Cs at 3.69 Å"}, "lowest_mixture_of_other_formulas": [{"formula": "Rb2TeSe", "space_group": "Pnma", "share_of_atoms": 0.5, "formation_energy_eV_per_atom": -1.082, "structure_is_from": "Alexandria"}, {"formula": "Cs2Se2", "space_group": "Pbam", "share_of_atoms": 0.333, "formation_energy_eV_per_atom": -1.179, "structure_is_by_analogy": true}, {"formula": "Cs2TeSe", "space_group": "Pnma", "share_of_atoms": 0.167, "formation_energy_eV_per_atom": -1.142, "structure_is_from": "OQMD"}], "energy_above_that_mixture_meV_per_atom": 32}, "structure": {"cell": {"a": 9.648, "c": 6.528}, "sites": [["Cs", "3f", 0.3693, 0, 0], ["Rb", "3g", 0.6694, 0, 0.5], ["Te", "2e", 0, 0, 0.2138], ["Se", "4h", "1/3", "2/3", 0.3153]], "relaxed_in": "r²SCAN+rVV10", "before_relaxation": {"source": "a calculated one from the Open Quantum Materials Database", "space_group": "P-62m", "cell": {"a": 9.774, "c": 6.668}, "sites": [["Cs", "3f", 0.3685, 0, 0], ["Rb", "3g", 0.6708, 0, 0.5], ["Te", "2e", 0, 0, 0.2104], ["Se", "4h", "1/3", "2/3", 0.317]]}}, "notes_on_the_results": {"notes": ["No moments survive from a start with parallel spins.", "The band gap is indirect, from Γ to A. The least direct gap lies at A."], "on_the_method": {"known_error": "On compounds with a large volume per atom in our tests, it missed measured formation enthalpies by 0.06 eV per atom and volumes by 1.7% on average. Its competing phases and elements may have used any of our builds. Put on one zero, their energies agreed within 0.13 meV per atom in nine of ten, but about one magnetic run in fifty ended in another state."}}, "run_times": {"relaxation_and_ground_state": ["The learned potential PET-MAD, first guess at the structure, which DFT may not use (12 atoms): 10 s on 4 vCPUs (AMD EPYC).", "r²SCAN+rVV10 single point, 2 runs (12 atoms, 36 k-points): 25 s and 49 s (spin-polarised) on 4 vCPUs (Intel Xeon).", "r²SCAN+rVV10 relaxation, 3 runs (12 atoms): from 17 s (36 k-points, 6 steps) to 24 s (45 k-points, 6 steps) on 16 vCPUs (Intel Xeon), summing to 62 s.", "r²SCAN+rVV10 single point with band energies (12 atoms, 80 k-points, bands at 35 k-points): 16 s on 16 vCPUs (Intel Xeon).", "r²SCAN+rVV10 single point with band energies (12 atoms, 80 k-points, bands at 6 k-points): 32 s on 4 vCPUs (Intel Xeon).", "r²SCAN+rVV10+SOC single point with band energies, 2 runs (12 atoms, 36 k-points): 28 s (bands at 8 k-points) and 34 s (with a search for the band edges over many further k-points) on 16 vCPUs (Intel Xeon).", "Together these used 45 vCPU-minutes."]}}